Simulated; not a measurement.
{"formula": "La2NiInO6", "space_group": "P2_1/c", "property": "refractive index and optical absorption", "method": {"name": "r²SCAN+U by independent particles, moved to HSE06's gap, without excitons, local fields, phonons or spin–orbit coupling", "program": "dft", "known_error": "We have no test on magnets, and in our tests on 54 other crystals with direct gaps over 1.2 eV, it missed the refractive index measured below the gap by 3% on average."}, "notes": ["Spin–orbit coupling, which is left out, may change the gap and this spectrum.", "HSE06 can hold up moments and open a false gap in a compound that is really a metal, as many with one d electron or a mixed valence are.", "The onsets share the error of HSE06's gap. In our tests on 44 magnetic insulators of 3d metals, HSE06 missed the measured gap, mostly an edge of absorption, by 0.7 eV on average, and was usually too wide.", "Coordinates of k are in the reciprocal axes of the conventional cell.", "The remaining notes are on the crystal's structure and ground state.", "In our tests on oxides, the gap in r²SCAN with a U missed measured ones by 0.5 eV on average, and was about as often too wide as too narrow.", "r²SCAN+U can choose the wrong magnetic order, or give one to a crystal that really has none."], "caution": "Some of these results are doubtful; see the notes after them.", "structure": {"cell": {"a": 5.577, "b": 5.589, "c": 9.772, "beta": 122.52}, "sites": [["La", "4e", 0.2329, 0.0387, 0.7455], ["Ni", "2a", 0, 0, 0], ["In", "2d", 0.5, 0, 0.5], ["O", "4e", 0.1466, 0.2263, 0.4501], ["O", "4e", 0.2161, 0.7014, 0.4471], ["O", "4e", 0.3424, 0.0218, 0.2501]], "relaxed_in": "r²SCAN+U (U = 2.4 eV on Ni)", "starting_structure": "a calculated one from the Alexandria database"}, "values": {"refractive_index_at_long_wavelengths": 2.32, "electronic_permittivity": 5.37, "refractive_index_at_589_nm": 2.64, "refractive_index_at_589_nm_by_polarisation": {"at 51° from c": 2.38, "along b": 2.69, "at 19° from a": 2.84}, "birefringence_at_long_wavelengths": 0.266, "birefringence_at_589_nm": 0.456, "abbe_number": null, "onset_of_direct_absorption_at_1_per_μm_eV": 2.2, "onset_above_band_gap_eV": 0.41, "onset_of_direct_absorption_at_10_per_μm_eV": 2.4, "direct_absorption_at_589_nm_per_μm": 0, "efficiency_of_an_ideal_solar_cell_0.5_μm_thick_by_direct_absorption_percent": 14.2}, "ground_state": {"method": "r²SCAN+U", "program": "dft", "energy_above_hull_meV_per_atom": 52, "magnetic_order": "ferromagnetic"}, "notes_on_the_results": {"notes": ["Every transition is moved up by 1.36 eV, which makes the least direct gap 2.19 eV, as in HSE06. The band gap in HSE06 is 1.79 eV, and without phonons nothing is absorbed between the two.", "The transition across r²SCAN+U's least direct gap, at a point near k = (0, 0.41, 0), is weak: its Kane energy 2|p|²/m is 0.27 eV, as a mean over polarisations. That is summed over the 2 transitions within about 0.03 eV of the lowest. The first transition at that point whose mean Kane energy is 1 eV or more lies 2.68 eV higher.", "Some polarisation reaches 1 per μm at 2.19 eV, and at 2.33 eV all of them do, a spread of 0.14 eV. The first polarisation lies at 7° from a and the last at 45° from c, 85° apart.", "Up to 9 eV, the mean ε₂, smoothed, has peaks of 3.4 at 2.5 eV, 4.3 at 3.2 eV and 3.6 at 5.2 eV.", "The mean index rises by 0.0367 from 656 to 486 nm, for an Abbe number of 44.9, which doesn't count, since the crystal absorbs at or near those wavelengths.", "Sunlight (AM1.5G) offers 20.0 mA/cm² above the band gap of 1.79 eV, of which a film 500 nm thick on a mirror, with no reflection at its front, absorbs 10.5 by direct transitions. With only the radiative loss of a perfect absorber with that gap, a film's efficiency would be 14.2%. With so indirect a gap a real film also absorbs with a phonon's help, as silicon does, and could be far more efficient. That is as uncertain as the absorption near the edge.", "The shift exceeds the gap that it corrects, so the strength of the absorption near the edge is uncertain. Where that absorption is strong, the index is uncertain too, even at long wavelengths. In a magnet one shift for all transitions is crude, and those within an ion's own shell, which colour many such crystals, are missing. r²SCAN+U misplaces the f levels of La, so the transitions from or to them are unreliable.", "The remaining notes are on the crystal's structure and ground state.", "The gap depends on the magnetic order: on the k-points of the final runs in r²SCAN+U, an order with opposed spins at +6.0 meV per Ni has a gap about 0.4 eV wider than the given order's."]}, "run_times": {"this_property": ["HSE06 single point with band energies, 2 runs (20 atoms, 36 k-points, spin-polarised): 78 s (bands at 1 k-point) and 2.8 min (bands at 6 k-points) on 16 vCPUs (AMD EPYC).", "r²SCAN+U single point with independent-particle optics, 2 runs (20 atoms, 192 k-points, spin-polarised): 1.7 min (1 k-point for the optics, 84 empty bands) and 37 min (115 empty bands) on 16 vCPUs (AMD EPYC).", "Together these used 11 vCPU-hours."]}}